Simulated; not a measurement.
{"formula": "LaMn2AsN2", "space_group": "P2_1/m", "property": "magnetic moments under pressure", "method": {"name": "r²SCAN, from cells of slightly less and more volume with the shape and atoms relaxed, at 0 K", "program": "dft", "known_error": "In our tests of r²SCAN on three strongly magnetic metals, the net moment's fall with pressure was within 12% of the measured one in two of them, but three times too small in YFe₂, and in 29 crystals whose d ln m/d ln V was 1 or more, another meta-GGA found no magnetic order in half, and typically differed by a factor of two in the rest."}, "notes": ["r²SCAN can give V, Cr or Mn moments that are too large, or that the real metal lacks, and may then make it far too soft. In one test, on ten metals in which a third or more of the atoms were of those elements and had at least 1 μB, three bulk moduli were 24 to 43% below the measured ones, and the rest within 18%.", "The remaining notes are on the crystal's structure and ground state.", "r²SCAN can give a metal moments that are too large, or that the real one lacks, and can choose the wrong order."], "caution": "Some of these results are doubtful; see the notes after them.", "values": {"log_moment_slope_with_log_volume": 0.48, "hydrostatic_bulk_modulus_GPa": 81.7}, "structure": {"cell": {"a": 5.949, "b": 4.765, "c": 7.038, "beta": 109.92}, "sites": [["La", "2e", 0.1881, 0.25, 0.3637], ["Mn", "4f", 0.3761, 0.4999, 0.8184], ["As", "2e", 0.747, 0.25, 0.9343], ["N", "2e", 0.1418, 0.25, 0.6946], ["N", "2e", 0.597, 0.25, 0.3673]], "relaxed_in": "r²SCAN", "starting_structure": "a calculated one from the Alexandria database"}, "ground_state": {"method": "r²SCAN", "program": "dft", "energy_above_hull_meV_per_atom": 282, "magnetic_order": "antiferromagnetic", "kind_of_order_is_decided_in_this_method": false}, "notes_on_the_results": {"notes": ["With 2% less and more volume (steps of 0.02 in ln V), and the shape and atoms relaxed, in the same magnetic order, the pressure changes by +1.74 and −1.53 GPa, which is a bulk modulus of 81.7 GPa. Each 1% of volume changes a by 0.50%, b by 0.28% and c by 0.24%, and the angles too.", "The integral of the spin density's size, which is 0.63 μB per atom, changes by −0.92% when squeezed and by +1.01% when stretched, so d ln m/d ln V is 0.48.", "Its elastic constants didn't settle whether the structure is mechanically stable, and these results are for it with its symmetry kept.", "The remaining notes are on the crystal's structure and ground state.", "The magnetic order is undecided, since the lowest states are too close to rank with confidence.", "Against the structure on which the magnetic orders were first compared, the lowest one's relaxation shifts atoms by up to 0.06 Å.", "The ground state's bands, in r²SCAN, touch or overlap only slightly, and that functional can close a real gap."]}, "run_times": {"this_property": ["r²SCAN relaxation in a fixed cell, 7 runs (24 atoms, 252 k-points, spin-polarised): from 71 s (3 steps) to 2.3 min (5 steps) on 16 vCPUs (AMD EPYC), summing to 12 min."]}}